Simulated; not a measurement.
{"formula": "RaUAs2", "space_group": "R-3m", "property": "band gap", "method": {"name": "HSE06, without phonons or spin–orbit coupling", "program": "dft", "known_error": "We have no test on such magnets, and in our tests on four magnetic dioxides of actinides HSE06 missed the measured gap by 0.3 eV on average."}, "notes": ["The least direct gap is taken within one spin.", "HSE06 with spin–orbit coupling isn't set up here for magnets.", "Spin–orbit coupling, which is left out, splits a partly filled f shell, and may change this gap markedly.", "Coordinates of k are in the reciprocal axes of the conventional cell.", "The remaining notes are on the crystal's structure and ground state.", "Nearly all the compounds of Ra from which the hull is built are copies of like elements' compounds, so a missing competing phase is likelier than usual.", "A partly filled 5f shell has several states in r²SCAN, and a calculation can end in one that is up to 0.1 eV per atom above the lowest, with another gap and another ranking of the magnetic orders. In our tests, r²SCAN's volumes for metals with moments on uranium ran from 4% too small to 7% too large.", "DFT can miss strong correlation in the 5f bands of uranium, so the real states at the Fermi level may be quite different.", "r²SCAN+rVV10 can give a metal moments that are too large, or that the real one lacks, and can choose the wrong order."], "caution": "Some of these results are doubtful; see the notes after them.", "values": {"band_gap_eV": 0.24, "gap_type": "indirect", "valence_top_at": "Γ", "conduction_bottom_at": "zone-boundary point k = (0, 0.5, 1)", "least_direct_gap_eV": 0.63, "least_direct_gap_at": "zone-boundary point k = (0, 0.5, 1)", "band_gap_with_spin_orbit_eV": null}, "structure": {"cell": {"a": 4.391, "c": 22.635}, "sites": [["Ra", "3a", 0, 0, 0], ["U", "3b", 0, 0, 0.5], ["As", "6c", 0, 0, 0.2321]], "relaxed_in": "r²SCAN+rVV10", "starting_structure": "a guess, made by putting other elements into another crystal's structure, with its cell estimated from like compounds, by learned potentials and a fit to DFT's volumes"}, "ground_state": {"method": "r²SCAN+rVV10", "program": "dft", "energy_above_hull_meV_per_atom": 0, "band_gap_eV": 0.0, "band_gap_with_spin_orbit_eV": 0.0, "magnetic_order": "ferromagnetic", "kind_of_order_is_decided_in_this_method": false}, "notes_on_the_results": {"notes": ["Both edges belong to the majority spin.", "HSE06's state is the lower of two that were found with the d or f orbitals filled differently, by 2 meV per atom.", "The remaining notes are on the crystal's structure and ground state.", "The ground state's moments on uranium are the spins alone, without the orbital moments that spin–orbit coupling brings. The real moments on uranium, and their order, may be quite different, and in many such metals they vanish.", "The magnetic order is undecided, since an order that lay near or below parallel spins in rougher runs has no final run on this structure."]}, "run_times": {"this_property": ["HSE06 single point with band energies, 3 runs (4 atoms, 108 k-points, bands at 7 k-points, spin-polarised): 8.3 to 25 min each on 16 vCPUs (Intel Xeon), summing to 46 min.", "PBEsol+U single point, with its SCF unconverged (4 atoms, 24 k-points, spin-polarised): 29 s on 4 vCPUs (Intel Xeon).", "PBEsol+U single point, 2 runs (4 atoms, 24 k-points, spin-polarised): 46 to 80 s each on 4 vCPUs (Intel Xeon).", "PBEsol+U search for the lowest filling of the orbitals (4 atoms, 24 k-points, spin-polarised, light settings): 2.0 min on 4 vCPUs (Intel Xeon).", "Together these used 13 vCPU-hours."]}}